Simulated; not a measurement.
{"formula": "As2Se3", "space_group": "P2_1/c", "property": "a dopant's or impurity's charge states, levels and formation energy", "of": {"defect": "interstitial Mo"}, "series": ["Guests between the atoms in As2Se3 (P2_1/c)", "Mo between the atoms in different crystals"], "results": {"r²SCAN+rVV10": {"method": {"name": "r²SCAN+rVV10 supercell at one k-point, searched from several starting structures in PBEsol, corrected for its size, and set against HSE06's band edges, with the energies of the states that are stable or nearly so from a larger supercell of 120 atoms at four k-points", "program": "VASP 6.6.1 for the supercells and the alignment of the band edges, and our DFT code for the host's permittivities, gap in HSE06 and competing phases, with our own scripts for the search, the relaxations and the size correction", "known_error": "As it's run here, against 10 measured levels of interstitials (all in Si or Ge), this method was 0.08 eV off on average, or 7% of the gap (18% at worst), where guessing mid-gap is 27% off. Any that it didn't find in the gap (2) count as at its edge. That passed our mark. As it's run here, against 33 measured levels of 4d and 5d metals on a site (21 in Si or Ge), this method was 0.18 eV off on average, or 14% of the gap (35% at worst), and mostly too high, where guessing mid-gap is 26% off. Any that it didn't find in the gap (5) count as at its edge. That passed our mark. The tests of the method as it's run here weren't blind: the calculation, and our rules for which values count, were refined after results on those cases had been seen, though nothing was fitted to them. Formation energies were checked only for 8 interstitial 3d metals in Si, and were 0.43 eV (16%) from measured ones on average, and mostly too low.", "formation_energies": "They are VASP's, all raised by 0.02 eV, which is our DFT code's difference from it on single points at a charge of 0, each with its own elements. That is because VASP's PAW files here are lighter."}, "values": {"host_band_gap_in_HSE06_eV": 2.0, "stable_charges": [3, 2, 1, 0, -1, -2], "further_charges_may_be_stable": true, "transition_levels": [{"charges": "+3/+2", "above_valence_band_eV": 0.6, "below_conduction_band_eV": 1.4}, {"charges": "+2/+1", "above_valence_band_eV": 0.6, "below_conduction_band_eV": 1.39}, {"charges": "+1/0", "above_valence_band_eV": 0.88, "below_conduction_band_eV": 1.12}, {"charges": "0/-1", "above_valence_band_eV": 1.26, "below_conduction_band_eV": 0.74}, {"charges": "-1/-2", "above_valence_band_eV": 1.6, "below_conduction_band_eV": 0.4}], "formation_energy_with_fermi_level_at_valence_band_top_eV": {"+4": 1.27, "+3": 0.94, "+2": 1.54, "+1": 2.14, "0": 3.02, "-1": 4.29, "-2": 5.88, "-3": 8.02}, "formation_energy_with_fermi_level_in_mid_gap_eV": 3.02, "growth_for_these_energies": {"favours_the_defect": "most", "chemical_potentials_from_elements_at_0_K_eV": {"Mo": -1.8}, "in_equilibrium_with": ["elemental As", "solid MoSe₂ from the Materials Project"]}, "unpaired_electrons": {"+3": 3, "+2": 2, "+1": 1, "0": null, "-1": 1, "-2": 2}, "capture_of_a_carrier": {"check_of_the_relaxation_energy": {"method": "r²SCAN+rVV10 in VASP, on its own structures, corrected for each cell's size"}, "charge_before": 1, "captures": "electron", "zero_phonon_line_eV": 1.12, "mean_phonon_energy_meV": null, "huang_rhys_factor": null, "classical_barrier_to_nonradiative_capture_eV": null, "emission_peak_if_radiative_eV": 0.92}}, "bader_charges": {"method": "Bader's partition of r²SCAN+rVV10's density in our DFT code, on VASP's structures and spins, in units of e. They are usually much smaller than formal charges.", "by_the_cell's_charge": {"+3": {"guest": 1.23, "nearest_neighbours": [{"element": "Se", "count": 6, "mean_charge": -0.42, "in_the_perfect_crystal": -0.34}]}, "+2": {"guest": 1.1, "nearest_neighbours": [{"element": "Se", "count": 6, "mean_charge": -0.41, "in_the_perfect_crystal": -0.34}]}, "+1": {"guest": 1.07, "nearest_neighbours": [{"element": "As", "count": 2, "mean_charge": 0.26, "in_the_perfect_crystal": 0.54}, {"element": "Se", "count": 4, "mean_charge": -0.4, "in_the_perfect_crystal": -0.37}]}, "0": {"guest": 1.03, "nearest_neighbours": [{"element": "As", "count": 2, "in_the_perfect_crystal": 0.54}, {"element": "Se", "count": 4, "mean_charge": -0.42, "in_the_perfect_crystal": -0.35}]}, "−1": {"guest": 1.02, "nearest_neighbours": [{"element": "As", "count": 3, "in_the_perfect_crystal": 0.54}, {"element": "Se", "count": 3, "mean_charge": -0.47, "in_the_perfect_crystal": -0.36}]}, "−2": {"guest": 0.97, "nearest_neighbours": [{"element": "As", "count": 3, "mean_charge": 0.14, "in_the_perfect_crystal": 0.54}, {"element": "Se", "count": 4, "mean_charge": -0.5, "in_the_perfect_crystal": -0.35}]}}}, "second_code": {"method": "Our DFT code repeated the stable states in r²SCAN+rVV10 as single points on VASP's structures and spins, with its own PAW files and its own energies of the elements. It then searched each for a lower electronic state, with the spin free and the atoms held. The structures, the band edges, any change in a larger supercell and any hydrogen-like estimate are taken from the first calculation, so those aren't checked.", "levels_above_valence_band": {"(+3/+2)": {"VASP_eV": 0.6, "dft_eV": 0.59, "difference_as_percent_of_the_gap": -0.3}, "(+2/+1)": {"VASP_eV": 0.6, "dft_eV": 0.64, "difference_as_percent_of_the_gap": 2.0}, "(+1/0)": {"VASP_eV": 0.88, "dft_eV": 0.89, "difference_as_percent_of_the_gap": 0.5}, "(0/−1)": {"VASP_eV": 1.26, "dft_eV": 1.25, "difference_as_percent_of_the_gap": -0.6}, "(−1/−2)": {"VASP_eV": 1.6, "dft_eV": 1.6, "difference_as_percent_of_the_gap": 0.1}}, "formation_energy_from_the_elements_in_mid_gap": {"dft_eV": 1.22, "difference_as_percent": 1.5}, "search_by_charge": {"+3": "It found no state more than 0.05 eV lower.", "+2": "It found no state more than 0.05 eV lower.", "+1": "It found no state more than 0.05 eV lower.", "0": "It found no state more than 0.05 eV lower.", "−1": "It found no state more than 0.05 eV lower.", "−2": "It found no state more than 0.05 eV lower."}}, "g0w0": {"method": "Our DFT code ran G₀W₀ from r²SCAN, without spin–orbit coupling, on the host's own cell, with a k-mesh of 4×2×2, and on the defect's closed shells, with the supercell's 60 sites and one k-point. A closed shell's quasiparticle gives the level with the atoms held, and our own code corrects that for the cell's size, taking its charge as a point. VASP's energy of the relaxation that follows is added where an electron leaves, and subtracted where one arrives. A level that takes several electrons at once is the mean of its steps. These levels weren't converged in the cell's size or checked against measurements, and a d or f level can depend strongly on the functional from which G₀W₀ starts.", "host's_gap_eV": 2.13, "levels": {"(+1/0)": {"r²SCAN+rVV10's_level_as_percent_of_HSE06's_gap": 44, "G₀W₀'s_level_above_its_valence_band_eV": 0.98, "as_percent_of_its_gap": 46, "steps": [{"from_charge": 0, "to_charge": 1, "G₀W₀'s_level_with_the_atoms_held_eV": 0.85, "change_in_a_larger_supercell_eV": -0.06}]}, "(0/−1)": {"r²SCAN+rVV10's_level_as_percent_of_HSE06's_gap": 63, "G₀W₀'s_level_above_its_valence_band_eV": 1.42, "as_percent_of_its_gap": 67, "steps": [{"from_charge": 0, "to_charge": -1, "G₀W₀'s_level_with_the_atoms_held_eV": 1.87, "r²SCAN+rVV10's_relaxation_energy_eV": 0.4, "change_in_a_larger_supercell_eV": -0.05}]}}}}, "HSE06": {"method": {"name": "HSE06 supercell at one k-point, with the atoms relaxed from where r²SCAN+rVV10 left them after a search in PBEsol, and corrected for its size, with r²SCAN+rVV10's changes of energy in a larger supercell of 120 atoms at four k-points", "program": "Our DFT code, after the semilocal runs in VASP 6.6.1, with our own scripts for the search, the relaxations and the size correction", "known_error": "As it's run here, against 9 measured levels of interstitials (all in Si or Ge), this method was 0.13 eV off on average, or 12% of the gap (28% at worst), where guessing mid-gap is 26% off. Any that it didn't find in the gap (2) count as at its edge. That missed our pass mark, since it lacked over a fifth of the levels. It gave no value for 1 more. As it's run here, against 33 measured levels of 4d and 5d metals on a site (21 in Si or Ge), this method was 0.12 eV off on average, or 10% of the gap (32% at worst), and mostly too high, where guessing mid-gap is 26% off. Any that it didn't find in the gap (6) count as at its edge. That passed our mark. The tests of the method as it's run here weren't blind: the calculation, and our rules for which values count, were refined after results on those cases had been seen, though nothing was fitted to them."}, "values": {"host_band_gap_eV": 2.04, "stable_charges": [3, 2, 0, -1, -2], "further_charges_may_be_stable": true, "transition_levels": [{"charges": "+3/+2", "above_valence_band_eV": 0.65, "below_conduction_band_eV": 1.38}, {"charges": "+2/0", "above_valence_band_eV": 0.85, "below_conduction_band_eV": 1.18}, {"charges": "0/-1", "above_valence_band_eV": 1.39, "below_conduction_band_eV": 0.65}, {"charges": "-1/-2", "above_valence_band_eV": 1.62, "below_conduction_band_eV": 0.42}]}}, "DD-RSH-CAM": {"method": {"name": "DD-RSH-CAM supercell at one k-point, with the atoms relaxed from where r²SCAN+rVV10 left them after a search in PBEsol, and corrected for its size, with r²SCAN+rVV10's changes of energy in a larger supercell of 120 atoms at four k-points", "program": "Our DFT code, after the semilocal runs in VASP 6.6.1, with our own scripts for the search, the relaxations and the size correction", "known_error": "As it's run here, against 9 measured levels of interstitials (all in Si or Ge), this method was 0.23 eV off on average, or 20% of the gap (54% at worst), and mostly too high, where guessing mid-gap is 26% off. Any that it didn't find in the gap (2) count as at its edge. That missed our pass mark, since it lacked over a fifth of the levels. It gave no value for 1 more. As it's run here, against 31 measured levels of 4d and 5d metals on a site (21 in Si or Ge), this method was 0.17 eV off on average, or 13% of the gap (32% at worst), and mostly too high, where guessing mid-gap is 25% off. Any that it didn't find in the gap (6) count as at its edge. That passed our mark. It gave no value for 2 more. The tests of the method as it's run here weren't blind: the calculation, and our rules for which values count, were refined after results on those cases had been seen, though nothing was fitted to them."}, "values": {"host_band_gap_eV": 2.16, "stable_charges": [3, 2, 0, -1, -2], "further_charges_may_be_stable": true, "transition_levels": [{"charges": "+3/+2", "above_valence_band_eV": 0.8, "below_conduction_band_eV": 1.36}, {"charges": "+2/0", "above_valence_band_eV": 0.99, "below_conduction_band_eV": 1.17}, {"charges": "0/-1", "above_valence_band_eV": 1.56, "below_conduction_band_eV": 0.6}, {"charges": "-1/-2", "above_valence_band_eV": 1.59, "below_conduction_band_eV": 0.57}]}}}, "formation_energy_from_the_elements_in_mid_gap": {"about": "The guest comes from its element at 0 K, and any atom that it replaces returns to its own, so no compound limits their chemical potentials. The Fermi level is in the middle of HSE06's gap, and each method has its own lowest charge there. The elements have r²SCAN's structures and magnetic orders in each method, but for weak moments and moves worth under 0.05 eV, and any change that r²SCAN found in a larger supercell is added in each. Unless it's noted otherwise, the r²SCAN and rev-vdW-DF2 values are VASP's, shifted by our DFT code's difference from it on single points in r²SCAN. The HSE06 value comes from the same code and supercells as its levels, with no dispersion forces. The rev-vdW-DF2 value comes from single points in VASP on r²SCAN's structures and spins, at each charge within 0.5 eV of the lowest in r²SCAN. HSE06's and rev-vdW-DF2's formation energies haven't been checked against measurements. HSE06's value rests on elemental Mo, and a hybrid is poorly suited to a metal with partly filled d bands.", "r²SCAN+rVV10": {"program": "VASP, shifted towards our DFT code", "charge": 0, "energy_eV": 1.22}, "HSE06": {"program": "our DFT code", "charge": 0, "energy_eV": 1.3, "by_charge_with_fermi_level_at_valence_band_top_eV": {"+3": -1.06, "+2": -0.4, "0": 1.3, "−1": 2.69, "−2": 4.31}}, "rev-vdW-DF2": {"program": "VASP, shifted towards our DFT code", "charge": 0, "energy_eV": 1.14}, "agreement": {"on_the_sign": "they agree", "spread_eV": 0.16, "spread_as_percent_of_the_mean_size": 13}}, "explaining_quantities": {"about": "These are for the first supercell, and the charges that came out stable, except those whose energy is only an estimate. Each functional relaxes from the last one's structure, and stops once it's predicted to gain under 8 meV more (16 in r²SCAN, after its first step), so distances may be a few hundredths of an Å off its own minimum, or still the last one's. One k-point can split bonds that should be equal, by as much as 6% for a soft centre in a narrow gap, and so a splitting of that size doesn't show a real distortion. A guest's move off its site may be false too. Orbitals are Kohn–Sham ones at the supercell's one k-point, which misses the band edges, and count from that functional's own valence-band top with no correction for the cell's charge, so they aren't transition levels. The nearest atoms needn't all be bonded.", "host_band_edges_on_r²SCAN+rVV10's_structure_with_the_mean_potentials_aligned": {"r²SCAN+rVV10": {"valence_band_top_eV": 0.0, "conduction_band_bottom_eV": 1.48}, "HSE06": {"valence_band_top_eV": -0.25, "conduction_band_bottom_eV": 1.75}}, "host_static_permittivity_in_r²SCAN_principal_values": [7.4, 12.0, 14.9], "r²SCAN+rVV10": {"moments_and_shares": "within VASP's atomic spheres", "by_charge": {"+3": {"nearest_atoms_Å": {"Se": [2.57, 2.61, 2.61, 2.62, 2.68, 2.75]}, "largest_move_of_a_host_atom_Å": 0.59, "the_cell's_moment_μB": 3, "moment_on_the_guest_μB": 2.36, "highest_filled_orbital": {"eV": 0.13, "percent_on_the_guest": 39}, "lowest_empty_orbital": {"eV": 1.13, "percent_on_the_guest": 36}}, "+2": {"nearest_atoms_Å": {"Se": [2.58, 2.58, 2.61, 2.61, 2.67, 2.67]}, "largest_move_of_a_host_atom_Å": 0.29, "the_cell's_moment_μB": 2, "moment_on_the_guest_μB": 1.79, "highest_filled_orbital": {"eV": 0.8, "percent_on_the_guest": 53}, "lowest_empty_orbital": {"eV": 1.24, "percent_on_the_guest": 41}}, "+1": {"nearest_atoms_Å": {"Se": [2.33, 2.46, 2.49, 2.76], "As": [2.56, 2.57]}, "largest_move_of_a_host_atom_Å": 0.79, "the_cell's_moment_μB": 1, "moment_on_the_guest_μB": 0.5, "highest_filled_orbital": {"eV": 0.47, "percent_on_the_guest": 35}, "lowest_empty_orbital": {"eV": 0.97, "percent_on_the_guest": 32}}, "0": {"is_settled": false, "nearest_atoms_Å": {"Se": [2.32, 2.48, 2.5, 2.76], "As": [2.45, 2.56]}, "largest_move_of_a_host_atom_Å": 0.98, "the_cell's_moment_μB": 0, "highest_filled_orbital": {"eV": 0.69, "percent_on_the_guest": 38}, "lowest_empty_orbital": {"eV": 1.33, "percent_on_the_guest": 49}}, "-1": {"nearest_atoms_Å": {"Se": [2.45, 2.48, 2.54], "As": [2.51, 2.58, 2.63]}, "largest_move_of_a_host_atom_Å": 0.68, "the_cell's_moment_μB": 1, "moment_on_the_guest_μB": 0.84, "highest_filled_orbital": {"eV": 0.64, "percent_on_the_guest": 48}, "lowest_empty_orbital": {"eV": 1.22, "percent_on_the_guest": 48}}, "-2": {"nearest_atoms_Å": {"As": [2.51, 2.54, 2.63], "Se": [2.52, 2.58, 2.58, 2.97]}, "largest_move_of_a_host_atom_Å": 0.73, "the_cell's_moment_μB": 2, "moment_on_the_guest_μB": 1.45, "highest_filled_orbital": {"eV": 0.88, "percent_on_the_guest": 46}, "lowest_empty_orbital": {"eV": 1.57, "percent_on_the_guest": 12}}}}, "HSE06": {"moments_and_shares": "Hirshfeld's and Voronoi's, in our DFT code", "by_charge": {"+3": {"nearest_atoms_Å": {"Se": [2.56, 2.59, 2.59, 2.61, 2.65, 2.74]}, "largest_move_of_a_host_atom_Å": 0.59, "the_cell's_moment_μB": 3, "moment_on_the_guest_μB": 2.39, "highest_filled_orbital": {"eV": -0.01}, "lowest_empty_orbital": {"eV": 1.64, "percent_on_the_guest": 21}}, "+2": {"nearest_atoms_Å": {"Se": [2.57, 2.57, 2.59, 2.59, 2.67, 2.67]}, "largest_move_of_a_host_atom_Å": 0.29, "the_cell's_moment_μB": 2, "moment_on_the_guest_μB": 1.73, "highest_filled_orbital": {"eV": 0.82, "percent_on_the_guest": 43}, "lowest_empty_orbital": {"eV": 1.8, "percent_on_the_guest": 24}}, "0": {"nearest_atoms_Å": {"Se": [2.45, 2.45, 2.52, 2.68], "As": [2.54, 2.54]}, "largest_move_of_a_host_atom_Å": 1.02, "the_cell's_moment_μB": 2, "moment_on_the_guest_μB": 1.41, "highest_filled_orbital": {"eV": 0.58, "percent_on_the_guest": 29}, "lowest_empty_orbital": {"eV": 1.83, "percent_on_the_guest": 23}}, "-1": {"nearest_atoms_Å": {"Se": [2.43, 2.45, 2.54], "As": [2.53, 2.56, 2.59]}, "largest_move_of_a_host_atom_Å": 0.71, "the_cell's_moment_μB": 1, "moment_on_the_guest_μB": 0.89, "highest_filled_orbital": {"eV": 0.59, "percent_on_the_guest": 25}, "lowest_empty_orbital": {"eV": 1.76, "percent_on_the_guest": 35}}, "-2": {"nearest_atoms_Å": {"Se": [2.5, 2.57, 2.59, 2.91], "As": [2.53, 2.53, 2.59]}, "largest_move_of_a_host_atom_Å": 0.78, "the_cell's_moment_μB": 2, "moment_on_the_guest_μB": 1.55, "highest_filled_orbital": {"eV": 0.89, "percent_on_the_guest": 27}, "lowest_empty_orbital": {"eV": 2.18, "percent_on_the_guest": 4}}}}, "DD-RSH-CAM": {"moments_and_shares": "Hirshfeld's and Voronoi's, in our DFT code", "by_charge": {"+3": {"nearest_atoms_Å": {"Se": [2.57, 2.6, 2.6, 2.61, 2.66, 2.75]}, "largest_move_of_a_host_atom_Å": 0.58, "the_cell's_moment_μB": 3, "moment_on_the_guest_μB": 2.47, "highest_filled_orbital": {"eV": -0.07, "percent_on_the_guest": 9}, "lowest_empty_orbital": {"eV": 1.82, "percent_on_the_guest": 15}}, "+2": {"nearest_atoms_Å": {"Se": [2.57, 2.57, 2.6, 2.6, 2.67, 2.68]}, "largest_move_of_a_host_atom_Å": 0.29, "the_cell's_moment_μB": 2, "moment_on_the_guest_μB": 1.85, "highest_filled_orbital": {"eV": 0.88, "percent_on_the_guest": 41}, "lowest_empty_orbital": {"eV": 2.0, "percent_on_the_guest": 20}}, "0": {"nearest_atoms_Å": {"Se": [2.45, 2.46, 2.52, 2.68], "As": [2.55, 2.56]}, "largest_move_of_a_host_atom_Å": 1.03, "the_cell's_moment_μB": 2, "moment_on_the_guest_μB": 1.54, "highest_filled_orbital": {"eV": 0.46, "percent_on_the_guest": 23}, "lowest_empty_orbital": {"eV": 2.02, "percent_on_the_guest": 20}}, "-1": {"nearest_atoms_Å": {"Se": [2.43, 2.45, 2.54], "As": [2.53, 2.56, 2.59]}, "largest_move_of_a_host_atom_Å": 0.71, "the_cell's_moment_μB": 1, "moment_on_the_guest_μB": 1.01, "highest_filled_orbital": {"eV": 0.53, "percent_on_the_guest": 18}, "lowest_empty_orbital": {"eV": 1.86, "percent_on_the_guest": 34}}, "-2": {"nearest_atoms_Å": {"Se": [2.5, 2.57, 2.59, 2.9], "As": [2.53, 2.55, 2.6]}, "largest_move_of_a_host_atom_Å": 0.78, "the_cell's_moment_μB": 2, "moment_on_the_guest_μB": 1.67, "highest_filled_orbital": {"eV": 0.8, "percent_on_the_guest": 20}, "lowest_empty_orbital": {"eV": 2.32, "percent_on_the_guest": 3}}}}}, "structure": {"host": {"relaxed_in": "r²SCAN+rVV10", "relaxed_by": "our DFT code", "cell": {"a": 4.322, "b": 9.996, "c": 12.807, "beta": 109.2}, "sites": [["As", "4e", 0.108, 0.1757, 0.4892], ["As", "4e", 0.3747, 0.1973, 0.7645], ["Se", "4e", 0.1281, 0.6193, 0.5974], ["Se", "4e", 0.3178, 0.0911, 0.3468], ["Se", "4e", 0.4401, 0.702, 0.3782]], "starting_structure": "a measured one from the Crystallography Open Database"}, "defect_in_r²SCAN+rVV10": {"supercell_vectors_Å": [[0.0, 9.996, 0.0], [0.104, 0.0, 12.094], [12.967, 0.0, 0.006]], "the_16_nearest_atoms_from_the_guest_by_charge_Å": {"+3": [["Se", 1.98, -1.06, 1.24], ["Se", 0.02, -2.17, -1.44], ["Se", -0.15, 2.14, 1.49], ["Se", 1.94, 1.19, -1.3], ["Se", -1.96, -1.19, 1.38], ["Se", -2.28, 1.18, -0.98], ["As", 1.6, -3.2, 0.27], ["As", 0.33, 2.1, -2.95], ["As", -0.37, -2.12, 3.05], ["As", -1.66, 3.36, -0.12], ["As", 2.64, 3.24, -0.08], ["As", -2.67, -3.24, 0.2], ["Se", -0.2, 4.18, -1.87], ["Se", 0.15, -4.19, 1.95], ["As", 1.71, -2.95, -3.2], ["Se", 2.13, -0.77, -4.11]], "+2": [["Se", -0.08, 2.14, 1.45], ["Se", 0.07, -2.14, -1.44], ["Se", 1.92, 1.19, -1.3], ["Se", -1.93, -1.19, 1.3], ["Se", 2.19, -1.16, 1.0], ["Se", -2.19, 1.16, -0.99], ["As", 0.36, 2.07, -2.98], ["As", -0.37, -2.08, 2.98], ["As", -1.61, 3.37, -0.16], ["As", 1.62, -3.37, 0.17], ["As", 2.69, 3.28, -0.13], ["As", -2.7, -3.27, 0.13], ["Se", -0.17, 4.18, -1.92], ["Se", 0.17, -4.18, 1.93], ["As", 1.73, -2.94, -3.22], ["As", -1.74, 2.94, 3.22]], "+1": [["Se", 1.89, -1.23, -0.57], ["Se", -0.03, 2.23, -1.02], ["Se", -0.57, 0.05, 2.42], ["As", 1.53, 1.94, 0.67], ["As", -1.28, -0.53, -2.17], ["Se", -2.61, -0.86, -0.2], ["As", -3.3, 1.39, 0.67], ["As", -0.04, -3.76, 0.91], ["As", 3.34, 0.03, -2.25], ["As", 0.99, 1.37, 3.84], ["Se", 3.6, 2.01, -0.89], ["Se", 1.55, -3.03, 2.58], ["Se", 1.79, 1.11, -3.75], ["As", -0.06, -3.59, -2.47], ["Se", -2.34, 1.19, -3.54], ["Se", -0.7, 4.12, 1.9]], "0, not settled": [["Se", 1.66, 1.48, 0.66], ["As", 1.59, -1.77, -0.6], ["Se", -0.6, 0.41, -2.37], ["Se", -0.01, -2.26, 1.07], ["As", -1.07, 0.71, 2.21], ["Se", -2.48, 1.15, 0.33], ["As", -3.3, -0.97, -0.68], ["As", 0.97, -0.71, -3.86], ["As", 3.42, 0.41, 2.15], ["Se", 1.5, 3.22, -2.03], ["Se", 3.73, -1.67, 1.02], ["Se", 1.93, -0.63, 3.77], ["Se", -0.9, 4.22, 0.75], ["Se", -2.34, -0.78, 3.67], ["Se", -0.58, -3.73, -2.55], ["Se", 4.0, 0.29, -2.27]], "-1": [["Se", 0.89, -1.92, 1.23], ["Se", -1.45, 1.87, 0.73], ["As", -2.17, -1.05, -0.71], ["Se", 0.3, 1.07, -2.29], ["As", 0.06, 1.08, 2.34], ["As", 2.36, -1.07, -0.43], ["Se", 2.85, 1.12, 0.47], ["Se", -3.58, -1.46, 1.24], ["Se", -1.3, -0.32, 3.86], ["Se", -3.5, 0.58, -2.04], ["As", 1.92, -0.18, -3.62], ["Se", 0.31, -3.38, -2.48], ["As", -2.11, -0.29, -3.84], ["As", -1.22, -4.16, -0.76], ["Se", -1.88, 3.75, -1.79], ["As", -4.14, 0.69, 2.25]], "-2": [["As", -2.1, -1.18, -0.72], ["Se", 0.89, -1.93, 1.35], ["As", -0.15, 1.1, 2.29], ["Se", 0.29, 1.02, -2.35], ["Se", -1.75, 1.76, 0.71], ["As", 2.23, -1.3, -0.49], ["Se", 2.8, 0.93, 0.34], ["Se", -3.48, 0.43, -2.06], ["Se", -3.57, -1.56, 1.2], ["Se", -1.33, -0.42, 3.84], ["As", 1.91, -0.23, -3.64], ["Se", 0.34, -3.48, -2.48], ["As", -2.11, -0.38, -3.88], ["As", -1.15, -4.28, -0.73], ["Se", -1.88, 3.66, -1.8], ["Se", 0.31, 4.54, 0.88]]}}}, "notes": {"on all the methods": ["Charges from +6 to −4 were calculated, in a supercell of 60 atoms whose images lie 10.0 Å apart. There, at one mean-value k-point, away from Γ, VASP relaxed 265 defect structures with PBEsol, and then, with r²SCAN+rVV10, the best at each charge that the defect held. A relaxation stops, often at its first step in the second functional, once it is predicted to gain under 4 meV more in the first or 8 meV in the second (16 after its first step), and that gain is counted. One that runs out of steps may have up to 50 meV left. The size correction (after Kumagai and Oba) uses a static permittivity of 7.4 to 14.9 by axis. Of the structures in PBEsol, 96 began from random places, at charges of +4, +3, +2, +1, 0, −1, −2 and −3, and 29 of these came to no usable end. Where PBEsol left other forms near the best there, the lowest few were relaxed in r²SCAN+rVV10 too. Last, 17 in PBEsol began from the best structure of a nearby charge. That stage, with its finds carried to nearby charges, lowered the first supercell's own state by 0.08 eV at 0. Since the first supercell's size can decide between close structures, one more of them, at a charge of +1, was relaxed in r²SCAN+rVV10 in a larger one too. No clearly lower state came of that.", "Only its likeliest places and some random ones were calculated, so a lower one may have been missed.", "A guest that takes a host atom's site, and leaves that atom between the others, can count as this defect too, but the search often misses such forms. The values aren't compared with those of the two as separate defects, which may cost less.", "Only the nearest neighbours are listed, so longer bonds may be left out.", "Every value leaves out spin–orbit coupling, which in r²SCAN+rVV10 hardly changes the host's gap.", "The host was relaxed with its symmetry kept. On a coarser k-mesh that both codes took, VASP's gap with the supercell's PAW files differs from our DFT code's in HSE06 by −0.006 eV (−0.3%), and in DD-RSH-CAM by +0.011 eV (+0.5%).", "DD-RSH-CAM's share of exact exchange comes from the electronic permittivity in r²SCAN, and wasn't made self-consistent. Fitted to the screening in the random-phase approximation on r²SCAN's bands, its inverse range is 1.20 Å⁻¹.", "The search can still miss a lower structure. In 91 settled defects of a random sample, twelve further random starting structures at each charge that they held lowered the least energy at some Fermi level by over 0.1 eV in 11, in r²SCAN's first supercell. The median of those falls was 0.4 eV (17% of the gap), and the largest 1.9 eV. Counting unstable charges too, 27 of 424 states fell by over 0.1 eV. This record's values include no such further random structures.", "At a charge of 0, the stage with random starts replaced the search's earlier state, for a gain of under 0.5 eV. That earlier state didn't go on to any larger supercell or hybrid, where it could be the lower. ", "To scale any error here, 0.1 eV is 5% of this crystal's gap in HSE06. The tests and other runs of ours that the methods' notes cite mostly used earlier builds of the programs."], "on r²SCAN+rVV10": ["Aligned by the mean electrostatic potential, HSE06's valence-band top lies 0.25 eV below r²SCAN+rVV10's, and its conduction-band bottom 0.26 eV above r²SCAN+rVV10's, whose gap is 1.48 eV with the supercell's settings. Unless it is said below, a deep level stays put while those edges move, so its depth changes by that edge's shift.", "With r²SCAN+rVV10, VASP also relaxed the states that are stable or nearly so in a larger supercell, of 120 atoms whose images lie 15.7 Å apart, and corrected them likewise. That changed their energies by +0.04 eV at +3, +0.08 eV at +2, −0.08 eV at +1, −0.14 eV at 0, −0.19 eV at −1, −0.22 eV at −2 and −0.08 eV at −3. In that cell they and the perfect crystal were last relaxed with four k-points in place of one, which by itself changed their energies by up to 0.01 eV. The results include those changes, while the structures and the relaxation that follows a capture are the first cell's. Any other charge takes the change of the nearest one that was repeated. Counting from the valence-band top, the first cell alone gave (+3/+2) at 0.55 eV; (+2/+1) at 0.77 eV; (+1/0) at 0.94 eV; (0/−1) at 1.31 eV; (−1/−2) at 1.62 eV. A still larger cell might move (+2/+1) and the formation energy by up to as much again, either way.", "At a charge of +3, with three unpaired electrons and 84% of the atoms' spin on one Mo, it has 6 Se at 2.57 to 2.75 Å. At a charge of +2, with two unpaired electrons and 83% of the atoms' spin on one Mo, it has 6 Se at 2.58 to 2.67 Å. At a charge of +1, with one unpaired electron and 56% of the atoms' spin on one Mo, it has 4 Se at 2.33 to 2.76 Å and 2 As at 2.57 Å, and one As atom has moved 0.8 Å away from it. At a charge of 0, it has 4 Se at 2.32 to 2.76 Å and 2 As at 2.45 to 2.56 Å, and one As atom has moved 1.0 Å away from it. At a charge of −1, with one unpaired electron and 80% of the atoms' spin on one Mo, it has 3 Se at 2.45 to 2.54 Å and 3 As at 2.51 to 2.63 Å.", "From its element at 0 K, whatever else that would form, it costs 1.80 eV less.", "At a charge of +1 the defect can capture an electron from the conduction-band bottom, which frees 1.12 eV. The atoms then rearrange, by 31.4 amu^½ Å in mass-weighted distance, and give 0.19 eV to phonons, so the emission peaks at 0.92 eV. Of that relaxation, 0.03 eV is the correction for the cell's size, mostly for the ions' polarisation beyond it. The motion and its forces are only those within the cell. An atom moves by 1.5 Å or more, even to the nearest copy of the final structure. Any error in HSE06's gap passes into these energies. One pair of parabolas doesn't describe so long a move, so the phonons' energy, the Huang–Rhys factor and the barrier can't be trusted. This isn't the light of a transition within Mo's own d or f shells, which wasn't calculated. In our tests of an earlier version of this method in GaN, emission peaks were 0.15 to 0.9 eV too low, or 4 to 26% of its gap.", "At a charge of +6, +4, 0, −2 and −4 at least one starting structure didn't settle, or moved atoms too far out for this cell, and is left out. Where Mo has a partly filled d or f shell, its levels are less sure, since r²SCAN misplaces such a shell. The spin isn't settled, since in the first supercell, with two unpaired electrons the charge of 0 lies only about 0.03 eV higher than with none. At a charge of −4 the search's last stage found a form 0.3 eV lower in PBEsol. It isn't counted, since it moved atoms too far out for this cell, may have distorted the crystal as a whole, or didn't settle in r²SCAN+rVV10, so such a state isn't ruled out, and the energy and levels at that charge may be off by as much.", "These numbers aren't settled, and are only for information. With the Fermi level at the valence-band top, the formation energy came out at 10.80 eV at a charge of −4.", "With the Fermi level at the valence-band top, the formation energy is 2.69 eV at a charge of +6 and 2.00 eV at +5. By these runs those charges are never stable, and in a larger cell the defect may not keep them.", "The size correction reaches 2.4 eV in the first supercell, so the energy at a charge of +4 is less sure. The charge +2 is stable by only 0.01 eV, which is within this method's error, so it may not be stable at all. Its structure at a charge of −2 isn't described here, and may differ by bonds that are broken or made.", "The chemical potentials rest on energies at 0 K in r²SCAN+rVV10, by our DFT code, of the elements, the host and any competing phases, each relaxed within its symmetry and searched for lower magnetic states in small cells. Those phases were picked from lists of known and predicted crystals by earlier calculations and learned potentials' estimates, so one may have been missed. Unmeasured cells that seem to be only the host with a little of the guest weren't counted."], "on HSE06": ["Our DFT code then relaxed the perfect cell and 14 of the defect's structures in HSE06, on the same lattice but without dispersion forces. The perfect cell's atoms moved by up to 0.03 Å, which gained 0.11 eV, and the defect's structures were given the same moves beforehand. The valence-band top and the gap of 2.04 eV are HSE06's by our DFT code for the crystal's own cell, whose atoms were relaxed likewise, but on a k-mesh and with its symmetry kept. That widened the gap by 0.04 eV.", "At each structure's end our DFT code searched for a lower electronic state, with the net spin free. The atoms were held in that search, so it can miss a state that is lower only once they have moved. For the states that count it found none more than 0.03 eV lower.", "With r²SCAN+rVV10, VASP also relaxed the states that are stable or nearly so in a larger supercell, of 120 atoms whose images lie 15.7 Å apart, and corrected them likewise. That changed their energies by +0.04 eV at +3, +0.08 eV at +2, −0.08 eV at +1, −0.14 eV at 0, −0.19 eV at −1, −0.22 eV at −2 and −0.08 eV at −3. In that cell they and the perfect crystal were last relaxed with four k-points in place of one, which by itself changed their energies by up to 0.01 eV. HSE06 wasn't run in that cell, and its energies at those charges are given the same changes. A still larger cell might move a level by up to as much again, either way. Any other charge takes the change of the nearest one that was repeated.", "As the Fermi level rises through the gap, the defect's charge goes from +3 to +2, then 0, then −1, then −2. (+3/+2) lies 0.65 eV above the valence-band top and 1.38 eV below the conduction-band bottom. (+2/0) lies 0.85 eV above the valence-band top and 1.18 eV below the conduction-band bottom. It takes more than one electron at once, but there the charge +1 lies 0.05 eV higher, so near that a negative U isn't shown. (0/−1) lies 1.39 eV above the valence-band top and 0.65 eV below the conduction-band bottom. (−1/−2) lies 1.62 eV above the valence-band top and 0.42 eV below the conduction-band bottom.", "Counting from the valence-band top, the study from r²SCAN+rVV10's energies, in HSE06's gap of 2.00 eV on r²SCAN's structure, has (+3/+2) at 0.60 eV; (+2/+1) at 0.60 eV; (+1/0) at 0.88 eV; (0/−1) at 1.26 eV; (−1/−2) at 1.60 eV.", "At a charge of +3, with three unpaired electrons and 79% of the atoms' spin on one Mo, it has 6 Se at 2.56 to 2.74 Å. At a charge of +2, with two unpaired electrons and 79% of the atoms' spin on one Mo, it has 6 Se at 2.57 to 2.67 Å. At a charge of 0, with two unpaired electrons and 70% of the atoms' spin on one Mo, it has 4 Se at 2.45 to 2.68 Å and 2 As at 2.54 Å, and one As atom has moved 1.0 Å away from it. At a charge of −1, with one unpaired electron and 79% of the atoms' spin on one Mo, it has 3 Se at 2.43 to 2.54 Å and 3 As at 2.53 to 2.59 Å, and one Se atom has moved 0.7 Å off its site. At a charge of −2, with two unpaired electrons and 77% of the atoms' spin on one Mo, it has 4 Se at 2.50 to 2.91 Å and 3 As at 2.53 to 2.59 Å, and one Se atom has moved 0.8 Å off its site.", "The defect's own relaxation in HSE06 gained 0.09 eV at +6, 0.06 eV at +5, 0.04 eV at +4, 0.04 eV at +3, 0.04 eV at +2, 0.02 eV at +1, 0.03 eV at 0, 0.03 eV at −1, 0.03 eV at −2, 0.04 eV at −3 and 0.07 eV at −4.", "The following capture's numbers are only for information, and aren't settled, since one of its two states isn't counted as stable. At a charge of +2 the defect can capture an electron from the conduction-band bottom, which frees 1.14 eV. The atoms then rearrange, by 43.2 amu^½ Å in mass-weighted distance, and give 0.19 eV to phonons, so the emission peaks at 0.94 eV. Of that relaxation, 0.02 eV is the correction for the cell's size, mostly for the ions' polarisation beyond it. The motion and its forces are only those within the cell. An atom moves by 1.5 Å or more, even to the nearest copy of the final structure. By the forces that set off that motion, the phonons' mean energy is 11 meV, and so the Huang–Rhys factor is 17. That makes the band 0.11 eV wide at half its height in the cold, and 0.24 eV at 300 K. The two states' parabolas cross 1.2 eV up, which is the classical barrier to capture without light. Any error in HSE06's gap passes into these energies. This capture is at the level (+2/+1), 0.90 eV above the valence-band top and 1.14 eV below the conduction-band bottom. That isn't among the levels above, since the state at a charge of +1 misses being stable by 0.05 eV where it comes nearest. In that state, with one unpaired electron and 54% of the atoms' spin on one Mo, it has 4 Se at 2.33 to 2.74 Å and 2 As at 2.54 to 2.56 Å, and one As atom has moved 0.8 Å away from it.", "At a charge of +6, +4, 0, −2 and −4 at least one starting structure didn't settle, or moved atoms too far out for this cell, and is left out. Where Mo has a partly filled d or f shell, its levels are less sure, since its starting structures and spins come from semilocal functionals, and a hybrid too can misplace such a shell. At a charge of −4 the search's last stage found a form 0.3 eV lower in PBEsol. It isn't counted, since it moved atoms too far out for this cell, may have distorted the crystal as a whole, or didn't settle in r²SCAN+rVV10, so such a state isn't ruled out, and the energy and levels at that charge may be off by as much.", "The charge −1 is stable by only 0.12 eV, which is within this method's error, so it may not be stable at all."], "on DD-RSH-CAM": ["Our DFT code then relaxed the perfect cell and 14 of the defect's structures in DD-RSH-CAM, on the same lattice but without dispersion forces. The perfect cell's atoms moved by up to 0.03 Å, which gained 0.12 eV, and the defect's structures were given the same moves beforehand. The valence-band top and the gap of 2.16 eV are DD-RSH-CAM's by our DFT code for the crystal's own cell, whose atoms were relaxed likewise, but on a k-mesh and with its symmetry kept. That widened the gap by 0.04 eV. DD-RSH-CAM's share of exact exchange falls from 100% at short range to 11% at long range, which is the inverse of the crystal's electronic permittivity, and is half way between at 0.4 Å.", "At each structure's end our DFT code searched for a lower electronic state, with the net spin free. The atoms were held in that search, so it can miss a state that is lower only once they have moved. For the states that count it found none more than 0.03 eV lower.", "With r²SCAN+rVV10, VASP also relaxed the states that are stable or nearly so in a larger supercell, of 120 atoms whose images lie 15.7 Å apart, and corrected them likewise. That changed their energies by +0.04 eV at +3, +0.08 eV at +2, −0.08 eV at +1, −0.14 eV at 0, −0.19 eV at −1, −0.22 eV at −2 and −0.08 eV at −3. In that cell they and the perfect crystal were last relaxed with four k-points in place of one, which by itself changed their energies by up to 0.01 eV. DD-RSH-CAM wasn't run in that cell, and its energies at those charges are given the same changes. A still larger cell might move a level by up to as much again, either way. Any other charge takes the change of the nearest one that was repeated.", "As the Fermi level rises through the gap, the defect's charge goes from +3 to +2, then 0, then −1, then −2. (+3/+2) lies 0.80 eV above the valence-band top and 1.36 eV below the conduction-band bottom. (+2/0) lies 0.99 eV above the valence-band top and 1.17 eV below the conduction-band bottom. It takes more than one electron at once (negative U), and there the charge +1 lies 0.23 eV higher. (0/−1) lies 1.56 eV above the valence-band top and 0.60 eV below the conduction-band bottom. (−1/−2) lies 1.59 eV above the valence-band top and 0.57 eV below the conduction-band bottom.", "Counting from the valence-band top, the study from r²SCAN+rVV10's energies, in HSE06's gap of 2.0 eV, has (+3/+2) at 0.60 eV; (+2/+1) at 0.60 eV; (+1/0) at 0.88 eV; (0/−1) at 1.26 eV; (−1/−2) at 1.60 eV. That puts (+3/+2) 1.40 eV, (+2/+1) 1.39 eV, (+1/0) 1.12 eV, (0/−1) 0.74 eV and (−1/−2) 0.40 eV below HSE06's conduction-band bottom.", "At a charge of +3, with three unpaired electrons and 81% of the atoms' spin on one Mo, it has 6 Se at 2.57 to 2.75 Å. At a charge of +2, with two unpaired electrons and 81% of the atoms' spin on one Mo, it has 6 Se at 2.57 to 2.68 Å. At a charge of 0, with two unpaired electrons and 76% of the atoms' spin on one Mo, it has 4 Se at 2.45 to 2.68 Å and 2 As at 2.55 Å, and one As atom has moved 1.0 Å away from it. At a charge of −1, with one unpaired electron and 77% of the atoms' spin on one Mo, it has 3 Se at 2.43 to 2.54 Å and 3 As at 2.53 to 2.59 Å, and one Se atom has moved 0.7 Å off its site. At a charge of −2, with two unpaired electrons and 80% of the atoms' spin on one Mo, it has 4 Se at 2.50 to 2.90 Å and 3 As at 2.53 to 2.60 Å, and one Se atom has moved 0.8 Å off its site.", "The defect's own relaxation in DD-RSH-CAM gained 0.10 eV at +6, 0.06 eV at +5, 0.05 eV at +4, 0.03 eV at +3, 0.04 eV at +2, 0.03 eV at +1, 0.04 eV at 0, 0.03 eV at −1, 0.04 eV at −2, 0.05 eV at −3 and 0.07 eV at −4.", "The following capture's numbers are only for information, and aren't settled, since one of its two states isn't counted as stable. At a charge of +1 the defect can capture a hole from the valence-band top, which frees 1.22 eV. The atoms then rearrange, by 43.3 amu^½ Å in mass-weighted distance, and give 1.58 eV to phonons, which is more than that, so it gives off no light. Of that relaxation, 0.08 eV is the correction for the cell's size, mostly for the ions' polarisation beyond it. The motion and its forces are only those within the cell. An atom moves by 1.5 Å or more, even to the nearest copy of the final structure. Any error in DD-RSH-CAM's gap passes into these energies. So this capture's relaxation probably includes a step from one well to another, which one pair of parabolas doesn't describe, and no phonon energy, Huang–Rhys factor, barrier or width is given. This capture is at the level (+2/+1), 1.22 eV above the valence-band top and 0.94 eV below the conduction-band bottom. That isn't among the levels above, since the state at a charge of +1 misses being stable by 0.23 eV where it comes nearest. In that state, with one unpaired electron and 59% of the atoms' spin on one Mo, it has 4 Se at 2.34 to 2.73 Å and 2 As at 2.55 Å, and one As atom has moved 0.8 Å away from it.", "At a charge of +6, +4, 0, −2 and −4 at least one starting structure didn't settle, or moved atoms too far out for this cell, and is left out. Where Mo has a partly filled d or f shell, its levels are less sure, since its starting structures and spins come from semilocal functionals, and a hybrid too can misplace such a shell. At a charge of −4 the search's last stage found a form 0.3 eV lower in PBEsol. It isn't counted, since it moved atoms too far out for this cell, may have distorted the crystal as a whole, or didn't settle in r²SCAN+rVV10, so such a state isn't ruled out, and the energy and levels at that charge may be off by as much.", "The charge −1 is stable by only 0.02 eV, which is within this method's error, so it may not be stable at all."]}, "run_times": ["HSE06 single point, with a search for lower states, in our DFT code, 2 runs (60 to 61 atoms): 222 to 1,980 s each on 8 vCPUs (AMD EPYC, Intel Xeon).", "HSE06 relaxation, with a search for lower states, in our DFT code (60 atoms): 16 s on one H200.", "HSE06 band edges of the host in our DFT code (20 atoms): 18 s on 16 vCPUs (AMD EPYC).", "HSE06 relaxation of the host's own cell in our DFT code (20 atoms): 133 s on 8 vCPUs (Intel Xeon).", "HSE06 band edges of the host in our DFT code (20 atoms): 52 s on 8 vCPUs (AMD EPYC).", "HSE06 relaxation, with a search for lower states, in our DFT code, 14 runs (61 atoms): 661 to 3,613 s each on 8 vCPUs (AMD EPYC, Intel Xeon).", "DD-RSH-CAM single point, with a search for lower states, in our DFT code, 2 runs (60 to 61 atoms): 384 to 798 s each on 8 vCPUs (AMD EPYC).", "DD-RSH-CAM relaxation, with a search for lower states, in our DFT code, 15 runs (60 to 61 atoms): 313 to 4,507 s each on 8 vCPUs (AMD EPYC, Intel Xeon).", "DD-RSH-CAM band edges of the host in our DFT code (20 atoms): 24 s on 16 vCPUs (AMD EPYC).", "DD-RSH-CAM relaxation of the host's own cell in our DFT code (20 atoms): 84 s on 8 vCPUs (AMD EPYC).", "DD-RSH-CAM band edges of the host in our DFT code (20 atoms): 127 s on 8 vCPUs (Intel Xeon).", "HSE06 single point of a reference in our DFT code (1 atoms): 11 s on 8 vCPUs (AMD EPYC).", "r²SCAN+rVV10 single point, with a search for lower states, in our DFT code, 7 runs (60 to 61 atoms): 83 to 451 s each on 8 vCPUs (AMD EPYC, Intel Xeon).", "r²SCAN+rVV10 single point of a reference in our DFT code (1 atoms): 4 s on 8 vCPUs (AMD EPYC).", "G₀W₀ of the host in our DFT code (20 atoms): 68 s on 16 vCPUs (Intel Xeon).", "G₀W₀ of a doped supercell in our DFT code (61 atoms): 109 s on 16 vCPUs (Intel Xeon)."]}